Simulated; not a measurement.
{"formula": "Ti3S", "space_group": "P4_2/n", "property": "magnetic moments under pressure", "method": {"name": "r²SCAN, from cells of slightly less and more volume with the shape and atoms relaxed, at 0 K", "program": "dft", "known_error": "In our tests of r²SCAN on three strongly magnetic metals, the net moment's fall with pressure was within 12% of the measured one in two of them, but three times too small in YFe₂, and in 29 crystals whose d ln m/d ln V was 1 or more, another meta-GGA found no magnetic order in half, and typically differed by a factor of two in the rest."}, "caution": "The crystal's structure or ground state is in some doubt; see the notes after the results.", "structure": {"origin_choice": 2, "cell": {"a": 9.79, "c": 4.963}, "sites": [["Ti", "8g", 0.0347, 0.5692, 0.2321], ["Ti", "8g", 0.1102, 0.2222, 0.0316], ["Ti", "8g", 0.1442, 0.6641, 0.705], ["S", "8g", 0.0431, 0.2108, 0.5383]], "relaxed_in": "r²SCAN", "starting_structure": "a guess, made by putting other elements into another crystal's structure, and relaxing or resizing it with learned potentials"}, "values": {"log_moment_slope_with_log_volume": 13.1, "hydrostatic_bulk_modulus_GPa": 149}, "ground_state": {"method": "r²SCAN", "program": "dft", "energy_above_hull_meV_per_atom": 5, "magnetic_order": "antiferromagnetic", "kind_of_order_is_decided_in_this_method": false}, "notes_on_the_results": {"notes": ["With 2% less and more volume (steps of 0.02 in ln V), and the shape and atoms relaxed, in the same magnetic order, the pressure changes by +3.11 and −2.85 GPa, which is a bulk modulus of 149 GPa. Each 1% of volume changes a by 0.32% and c by 0.36%.", "The integral of the spin density's size, which is 0.12 μB per atom, changes by −27.09% when squeezed and by +25.33% when stretched, so d ln m/d ln V is 13.10.", "The remaining notes are on the crystal's structure and ground state.", "The crystal lies 5 meV per atom above another structure of this formula, one from Alexandria in space group Cmcm.", "The magnetic order is undecided, since the lowest states are too close to rank with confidence. Only some starts reach its moments, and DFT often gives such a metal moments that the real one lacks, so this one's may not be real."]}, "run_times": {"this_property": ["r²SCAN relaxation in a fixed cell, 5 runs (32 atoms, 180 k-points, spin-polarised): from 2.9 min (2 steps) to 7.1 min (5 steps) on 16 vCPUs (AMD EPYC), summing to 22 min."]}}